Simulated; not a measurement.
{"formula": "RbSi3BO8", "space_group": "C2", "property": "refractive index and optical absorption", "method": {"name": "r²SCAN by independent particles, moved to HSE06's gap, without excitons, local fields, phonons or spin–orbit coupling", "program": "dft", "known_error": "In our tests on 54 crystals with direct gaps over 1.2 eV, it missed the refractive index measured below the gap by 3% on average, while Abbe numbers were about a quarter too high, and absorption near the edge was often only half the measured."}, "notes": ["The onsets share the error of HSE06's gap. In our tests on 19 crystals other than halides to which it gave over 6 eV, HSE06 missed the measured gap, mostly an edge of absorption, by 0.65 eV on average, and was usually too narrow.", "The remaining notes are on the crystal's structure and ground state.", "The gap in r²SCAN is typically 20 to 30% too narrow, by our tests."], "values": {"refractive_index_at_long_wavelengths": 1.55, "electronic_permittivity": 2.41, "refractive_index_at_589_nm": 1.56, "birefringence_at_long_wavelengths": 0.007, "birefringence_at_589_nm": 0.007, "abbe_number": 91, "onset_of_direct_absorption_at_1_per_μm_eV": 8.31, "onset_above_band_gap_eV": 1.27, "onset_of_direct_absorption_at_10_per_μm_eV": 9.23, "direct_absorption_at_589_nm_per_μm": 0, "efficiency_of_an_ideal_solar_cell_0.5_μm_thick_by_direct_absorption_percent": 0.0}, "structure": {"cell": {"a": 8.672, "b": 12.394, "c": 6.905, "beta": 115.72}, "sites": [["Rb", "4c", 0.1882, 0, 0.8412], ["Si", "4c", 0.0085, 0.3219, 0.2342], ["Si", "4c", 0.0215, 0.7145, 0.2322], ["Si", "4c", 0.2305, 0.1278, 0.3432], ["B", "4c", 0.238, 0.8924, 0.3468], ["O", "2a", 0, 0.3587, 0], ["O", "2a", 0, 0.6737, 0], ["O", "4c", 0.0485, 0.1915, 0.2619], ["O", "4c", 0.0716, 0.8381, 0.2874], ["O", "4c", 0.1607, 0.6897, 0.7638], ["O", "4c", 0.1607, 0.3887, 0.4188], ["O", "4c", 0.1677, 0.6345, 0.3976], ["O", "4c", 0.1761, 0.3425, 0.7722], ["O", "4c", 0.1923, 0.0051, 0.2716]], "relaxed_in": "r²SCAN", "starting_structure": "a guess, made by putting other elements into another crystal's structure, and relaxing or resizing it with learned potentials"}, "ground_state": {"method": "r²SCAN", "program": "dft", "energy_above_hull_meV_per_atom": 1, "magnetic_order": "none"}, "notes_on_the_results": {"notes": ["Every transition is moved up by 1.17 eV, which makes the least direct gap 7.17 eV, as in HSE06. The band gap in HSE06 is 7.04 eV, and without phonons nothing is absorbed between the two.", "The transition across r²SCAN's least direct gap, at Γ, is forbidden or nearly so: its Kane energy 2|p|²/m is under 0.01 eV. The first transition at that point whose mean Kane energy is 1 eV or more lies 1.55 eV higher.", "Direct absorption that is under 1 per μm, but can still matter in a thick piece, begins at the least direct gap of 7.17 eV.", "Some polarisation reaches 1 per μm at 8.10 eV, and at 8.48 eV all of them do, a spread of 0.38 eV. The first polarisation lies at 26° from a and the last at 51° from c, 90° apart.", "Up to 14 eV, the mean ε₂, smoothed by 0.1 eV, has a peak of 2.6 at 11.7 eV."]}, "run_times": {"this_property": ["HSE06 single point with band energies (26 atoms, 3×3×3 k-mesh, bands at 6 k-points): 28 s on 16 vCPUs (AMD EPYC).", "r²SCAN single point with independent-particle optics (26 atoms, 60 k-points, 151 bands, k·p interpolation between the k-points): 70 s on 4 vCPUs (AMD EPYC).", "r²SCAN single point with independent-particle optics (26 atoms, 60 k-points, 1 k-point for the optics, 52 empty bands): 12 s on 16 vCPUs (AMD EPYC).", "Together these used 15 vCPU-minutes."]}}